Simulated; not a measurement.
{"material": "amorphous Ta₄₃Hf₃₂Zr₂₅ oxide", "family": "amorphous high-κ oxides", "design": {"base": "Ta", "second": "Zr", "second_percent": 25, "third": "Hf", "third_percent": 32, "fourth": null, "fourth_percent": 0, "nitrogen": 0}, "nominal_atomic_percent": {"Hf": 9.95, "O": 68.9, "Ta": 13.37, "Zr": 7.78}, "method": "One cell of this glass, which learned potentials quenched from the melt and DFT then relaxed. One cell's values scatter about the glass's. Springs kept the hot anions from pairing. So fast a quench leaves more disorder than a real glass has, and the composition may really crystallise or unmix. VASP then calculated the cells in r²SCAN+rVV10 at one k-point, without spin. A cell counts as relaxed if no force is over 0.15 eV/Å. A learned potential proposes how the ions follow a strain or a field, and directions in which it slides are pinned. That can leave one cell's modulus a fifth too high. The moduli are Voigt's averages, an upper bound. Neighbours are counted within 1.32 times the cation's usual distance to its three nearest anions, and their means are over the cations. The mean bond length averages each kind of bond's median. The formation energy is from the elements' crystals and molecules, whose runs had their own cutoff and k-meshes, with no correction. The electrons' responses are plain r²SCAN's. The spectrum is of independent electrons on a finer mesh, with the empty bands raised by HSE06's shift. Tauc's line is fitted where α is 30,000 to 200,000 per cm, and no gap is given where it ends well below the cells' lowest transitions. The index is at 633 nm, from ε∞ in a finite field, with that spectrum's dispersion.", "check_against_measurements": {"summary": "Against measurements on dense films and bulk glasses of oxides and oxynitrides, this method's mean error, and its root-mean-square error in a change, were: density 1% low and 5% (45 cases); Young's modulus 18% low and 21% (29 cases); index 1% high and 3% (34 cases); dielectric constant κ 3% low and 37% (76 cases); Tauc gap 13% low and 23% (31 cases, and 1 with no value). Over amorphous materials of all sorts, they were 1% high and 2% for 50 bond lengths, and 1% high and 13% for 53 coordination numbers. No formation energy or thermal conductivity was compared.", "properties": {"density": {"bar": "met", "least_change_taken_as_resolved": "12%"}, "Young's modulus": {"bar": "missed, with an error in a change of 21% (23% among films), against a bar of 11% and 64% for predicting no change", "least_change_taken_as_resolved": "26%"}, "refractive index": {"bar": "missed, with an error in a change of 4.1% among films, against a bar of 3.5% and 19% for predicting no change", "least_change_taken_as_resolved": "7%"}, "dielectric constant κ": {"bar": "missed, with an error in a change of 37% (45% among films), against a bar of 15% and 90% for predicting no change", "least_change_taken_as_resolved": "57%"}, "Tauc gap": {"bar": "missed, with an error in a change of 23%, against a bar of 9% and 39% for predicting no change", "least_change_taken_as_resolved": "26%"}, "mean bond length": {"bar": "missed, with an error in a change of 2.7% among films, against a bar of 2% and 22% for predicting no change", "least_change_taken_as_resolved": "4%"}, "mean coordination number": {"bar": "missed, with an error in a change of 13% (15% among films), against a bar of 10% and 69% for predicting no change", "least_change_taken_as_resolved": "17%"}}}, "atoms_in_the_cell": {"Hf": 10, "O": 71, "Ta": 14, "Zr": 8}, "density_g_per_cm3": 7.841, "youngs_modulus_gpa": 128.472, "mean_coordination": 6.188, "mean_bond_length_angstrom": 2.06, "formation_energy_ev_per_atom": -3.384, "bulk_modulus_gpa": 110.452, "shear_modulus_gpa": 49.18, "failures": [], "structure_from_the_learned_potential": {"cubic_cell_side_angstrom": 10.978, "positions_angstrom": {"Hf": [[10.489, 10.761, 9.766], [2.137, 6.306, 6.023], [5.892, 6.843, 4.153], [2.535, 0.925, 7.637], [10.467, 10.698, 2.579], [9.9, 5.578, 7.116], [0.855, 3.433, 9.575], [5.371, 7.339, 7.815], [6.181, 3.677, 2.298], [7.681, 1.762, 8.938]], "O": [[8.683, 6.092, 10.656], [9.476, 0.826, 8.368], [10.704, 3.876, 7.954], [10.73, 0.528, 5.602], [2.936, 0.57, 1.353], [2.218, 4.477, 1.501], [7.058, 8.833, 4.574], [5.913, 6.568, 6.035], [10.526, 6.234, 2.824], [1.261, 6.889, 1.201], [6.237, 0.96, 10.18], [0.105, 10.746, 0.739], [6.45, 4.667, 0.535], [3.437, 7.639, 6.881], [0.39, 5.124, 10.568], [0.873, 3.874, 3.599], [7.321, 2.168, 1.362], [4.957, 5.144, 3.356], [10.578, 7.512, 10.216], [2.903, 2.573, 4.075], [3.684, 8.918, 0.897], [2.238, 10.395, 6.354], [9.051, 9.53, 6.361], [8.72, 4.886, 5.727], [10.022, 2.811, 4.964], [10.128, 8.997, 3.867], [6.282, 3.324, 8.736], [6.622, 6.943, 9.883], [1.619, 8.278, 5.118], [8.358, 10.268, 2.138], [6.51, 9.585, 10.858], [0.089, 5.897, 5.381], [1.413, 9.606, 10.037], [8.157, 5.687, 8.291], [6.48, 7.907, 2.11], [8.786, 0.881, 10.76], [0.941, 1.443, 8.754], [3.982, 10.746, 4.412], [5.965, 3.655, 5.989], [9.037, 9.385, 9.724], [4.684, 8.491, 9.37], [9.338, 7.869, 1.464], [3.931, 2.313, 7.521], [6.827, 0.205, 7.759], [8.043, 6.587, 3.688], [1.322, 9.3, 2.406], [7.146, 8.459, 7.952], [10.921, 2.436, 0.011], [1.056, 0.668, 3.43], [3.677, 0.065, 8.96], [3.362, 4.821, 6.453], [8.284, 2.522, 7.048], [9.77, 1.639, 2.415], [4.271, 8.032, 4.206], [9.803, 7.494, 7.844], [0.998, 6.413, 7.687], [4.183, 6.203, 0.555], [5.199, 9.47, 6.649], [0.312, 9.571, 7.936], [7.536, 0.558, 5.205], [4.266, 3.084, 2.002], [9.55, 4.416, 1.539], [7.847, 3.837, 3.516], [2.342, 7.16, 9.703], [2.422, 6.0, 3.9], [8.407, 3.415, 10.072], [5.628, 0.134, 1.968], [1.408, 2.302, 6.31], [5.869, 2.181, 3.767], [2.658, 4.238, 9.749], [5.209, 5.443, 8.57]], "Ta": [[10.238, 6.177, 0.819], [7.083, 0.187, 0.874], [2.178, 9.97, 0.833], [3.647, 9.251, 5.507], [0.911, 2.19, 4.484], [2.486, 5.741, 10.967], [7.034, 4.877, 9.742], [4.801, 3.93, 7.347], [7.29, 9.972, 6.156], [3.027, 4.269, 3.106], [0.807, 7.93, 8.907], [9.263, 2.619, 0.9], [8.478, 7.654, 9.237], [8.22, 8.301, 2.909]], "Zr": [[5.333, 7.876, 0.338], [4.221, 1.16, 2.984], [1.037, 7.457, 3.231], [0.031, 9.62, 5.896], [9.716, 4.758, 4.005], [5.486, 10.332, 9.06], [10.261, 2.032, 6.998], [7.451, 2.625, 5.117]]}}, "structure_relaxed_by_dft": {"cubic_cell_side_angstrom": 10.941, "positions_angstrom": {"Hf": [[10.483, 10.769, 9.728], [2.124, 6.27, 6.017], [5.875, 6.825, 4.133], [2.518, 0.913, 7.592], [10.437, 10.661, 2.572], [9.855, 5.568, 7.088], [0.86, 3.417, 9.525], [5.353, 7.314, 7.804], [6.155, 3.67, 2.282], [7.642, 1.752, 8.916]], "O": [[8.658, 6.092, 10.6], [9.422, 0.824, 8.335], [10.659, 3.867, 7.917], [10.676, 0.538, 5.56], [2.936, 0.579, 1.347], [2.201, 4.454, 1.486], [7.022, 8.802, 4.566], [5.874, 6.553, 6.02], [10.493, 6.242, 2.807], [1.273, 6.861, 1.181], [6.188, 0.962, 10.163], [0.131, 10.715, 0.74], [6.443, 4.684, 0.543], [3.413, 7.611, 6.878], [0.398, 5.084, 10.523], [0.848, 3.861, 3.58], [7.302, 2.154, 1.361], [4.943, 5.122, 3.348], [10.566, 7.477, 10.183], [2.879, 2.556, 4.072], [3.679, 8.88, 0.914], [2.209, 10.354, 6.311], [9.021, 9.508, 6.335], [8.674, 4.855, 5.705], [9.954, 2.804, 4.944], [10.087, 8.957, 3.854], [6.24, 3.305, 8.72], [6.599, 6.937, 9.833], [1.624, 8.241, 5.109], [8.333, 10.232, 2.143], [6.512, 9.538, 10.806], [0.075, 5.908, 5.355], [1.417, 9.566, 9.992], [8.122, 5.674, 8.247], [6.452, 7.874, 2.126], [8.751, 0.866, 10.729], [0.921, 1.431, 8.698], [4.001, 10.71, 4.434], [5.948, 3.674, 5.964], [9.043, 9.37, 9.7], [4.654, 8.463, 9.349], [9.295, 7.851, 1.442], [3.947, 2.254, 7.439], [6.793, 0.212, 7.744], [8.02, 6.558, 3.689], [1.323, 9.26, 2.402], [7.132, 8.444, 7.914], [10.875, 2.386, 10.918], [1.08, 0.634, 3.415], [3.62, 0.071, 8.963], [3.34, 4.79, 6.452], [8.234, 2.537, 7.044], [9.762, 1.64, 2.423], [4.233, 7.989, 4.178], [9.788, 7.494, 7.81], [0.986, 6.358, 7.674], [4.177, 6.166, 0.566], [5.169, 9.444, 6.659], [0.308, 9.576, 7.905], [7.517, 0.573, 5.206], [4.248, 3.059, 1.991], [9.543, 4.408, 1.515], [7.826, 3.839, 3.47], [2.346, 7.126, 9.659], [2.421, 5.966, 3.899], [8.377, 3.405, 10.043], [5.609, 0.101, 1.985], [1.392, 2.293, 6.282], [5.856, 2.177, 3.763], [2.678, 4.196, 9.687], [5.187, 5.427, 8.566]], "Ta": [[10.222, 6.166, 0.815], [7.053, 0.175, 0.871], [2.174, 9.943, 0.827], [3.624, 9.201, 5.496], [0.879, 2.165, 4.458], [2.49, 5.7, 10.911], [7.005, 4.876, 9.7], [4.792, 3.897, 7.337], [7.254, 9.944, 6.148], [3.017, 4.239, 3.095], [0.816, 7.916, 8.864], [9.229, 2.608, 0.893], [8.461, 7.653, 9.209], [8.215, 8.283, 2.917]], "Zr": [[5.323, 7.839, 0.357], [4.215, 1.148, 2.996], [1.069, 7.42, 3.22], [0.03, 9.587, 5.871], [9.677, 4.765, 3.978], [5.434, 10.305, 9.036], [10.204, 2.032, 6.97], [7.444, 2.646, 5.102]]}}, "run_times": ["melt and quench on the learned potential PET-MAD-S 1.6 (with VASP's single points, to correct its pressure), 6 runs (96 to 103 atoms): 4,029 to 6,722 s each on 4 vCPUs (AMD EPYC, Intel Xeon).", "r²SCAN+rVV10 relaxation in VASP, 6 runs (96 to 103 atoms): 445 to 1,530 s each on 16 vCPUs (AMD EPYC, Intel Xeon).", "r²SCAN response to a field in VASP, 4 runs (96 to 103 atoms): 1,024 to 2,155 s each on 16 vCPUs (AMD EPYC, Intel Xeon).", "r²SCAN+rVV10 force constants in VASP, 4 runs (96 to 103 atoms): 440 to 1,341 s each on 16 vCPUs (AMD EPYC, Intel Xeon).", "r²SCAN+rVV10 elastic constants in VASP, 6 runs (96 to 103 atoms): 1,054 to 2,080 s each on 16 vCPUs (AMD EPYC).", "HSE06 levels in VASP, 4 runs (96 to 103 atoms): 179 to 335 s each on 16 vCPUs (AMD EPYC, Intel Xeon).", "r²SCAN optical spectrum in VASP, 4 runs (96 to 103 atoms): 684 to 1,041 s each on 16 vCPUs (AMD EPYC, Intel Xeon)."]}